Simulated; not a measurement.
{"formula": "BiMnInO6", "space_group": "P-31c", "property": "Bader charges", "method": {"name": "r²SCAN+U (U = 1.7 eV on Mn), with Bader's analysis of the density", "program": "our DFT code", "known_error": "In our tests on over 100 crystals, our DFT code's and VASP's mean charges of an element differed by 0.01 e in the median, and by about 0.3 e at most, in perchlorates, where our DFT code's match a calculation with all the electrons."}, "notes": ["A Bader charge is not an oxidation state: in a salt it's usually smaller, and in an alloy it also counts how the atoms share the space.", "Our own script averages the atoms' charges, and gives any maximum of the density on a bond between two like atoms of a non-metal or metalloid to those atoms.", "The values leave out spin–orbit coupling.", "The remaining notes are on the crystal's structure and ground state.", "In our tests on oxides, the gap in r²SCAN with a U missed measured ones by 0.5 eV on average, and was about as often too wide as too narrow.", "r²SCAN+U can choose the wrong magnetic order, or give one to a crystal that really has none."], "structure": {"cell": {"a": 5.2, "c": 9.119}, "sites": [["Bi", "2c", "1/3", "2/3", 0.25], ["Mn", "2d", "2/3", "1/3", 0.25], ["In", "2b", 0, 0, 0], ["O", "12i", 0.0286, 0.3667, 0.6323]], "relaxed_in": "r²SCAN+U (U = 1.7 eV on Mn)", "starting_structure": "a calculated one from the Alexandria database"}, "values": {"mean_charges_e": {"Bi": 2.62, "Mn": 2.03, "In": 2.06, "O": -1.12}, "mean_basin_volumes_Å3": {"Bi": 12.5, "Mn": 6.6, "In": 12.0, "O": 12.6}}, "ground_state": {"method": "r²SCAN+U", "program": "our DFT code", "energy_above_hull_meV_per_atom": 58, "magnetic_order": "antiferromagnetic"}, "run_times": {"this_property": ["Our DFT code, r²SCAN+U single point with Bader charges (36 atoms, 96 k-points, spin-polarised): 66 s on 16 vCPUs (AMD EPYC)."]}}